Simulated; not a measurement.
{"step": "CHOH* → COH* + H*", "face": "β-Mo₂N(001)", "about": "Part of a network of reactions for the thermal atomic layer deposition of Mo2N on itself. The slab was cut from the crystal at rev-vdW-DF2's lattice (a = 4.244, c = 7.987 Å), and is 10.3 Å thick, with its lowest 67% of atoms held and Mo and N outermost. In rev-vdW-DF2 it had the lowest surface energy of 12 endings with the film's own formula, of 8 low-index faces that aren't polar, each in its smallest cell. In rev-vdW-DF2's tests of this slab with Cl, CO and an adatom, a finer k-mesh than the energies' moved an energy of adsorption by up to 0.03 eV (1.3%), a wider cell (where the site was the same) by 0.01 eV (0.4%), and more held layers by 0.01 eV (0.6%), where the percentages are of those energies' mean size. In rev-vdW-DF2 3.5% of the bulk crystal's phonon modes are imaginary, down to 125i cm⁻¹, so it may distort, though this slab didn't. By that functional's static energies this ending would take up more N wherever the film is stable, so a lone fragment here binds to a face that would probably be partly covered. Vibrations are taken on a rigid slab, so by the reduced mass the stretch of a bond to one of its N, other than H's, can be a quarter or more too low. The film is taken to be this form of the crystal, though it may grow in another, or be amorphous.", "method": "Plane-wave PAW DFT in our DFT code. rev-vdW-DF2 made the structures and vibrations, from starts that learned potentials proposed, and r²SCAN+rVV10, optB88-vdW and RPBE are single points on those structures. optB88-vdW is close kin to rev-vdW-DF2, so their agreement shows little, and RPBE has no dispersion, so it binds large fragments too weakly. A star marks what is adsorbed. Each fragment is alone in its cell on a clean face, where a film that grows is crowded and rough. Energies are electronic, with no zero-point energy unless they say so. The slab is Mo72N36, with its lowest 72 atoms held, in a cell of 1.08 nm² by 25 Å, with a dipole correction. Its k-mesh is 2×2 shifted for structures and 3×3 shifted for energies, which are extrapolated from a Gaussian smearing of 0.2 eV. Each energy had a search for lower electronic states. rev-vdW-DF2's also tested for a magnet, and the other methods have spin only where it found one. Wavenumbers are with the slab held still, so by the reduced mass the stretch of a bond to one of its atoms is too low, by up to about half where that atom is much the lighter. Reactants and products are each at their lowest found, and apart, from runs that aren't among those timed here. Atoms count as bonded within 1.22 times the sum of their covalent radii plus 0.1 Å, and hollows of different stacking aren't told apart.", "search": "The learned potential PET-MAD began 18 scans and 40 guesses with the bonds half made, and refined the lowest, which it also tried at 24 other places. Another learned potential climbed from 32 copies of the lowest tops. DFT tried 3 of the lowest paths, and a lower one may exist. Moves between sites and conformers are taken to be faster than the step. One calculator jumped between all these structures, which is the likely cause of any warning on its trajectory's energy.", "known_errors": ["Against 15 barriers of small molecules on Ru, Rh, Ir and NiAl, derived from measurements (three are those of functionals that match molecular beams, one of them RPBE), the mean absolute error was 0.41 eV (46% of the mean size) in rev-vdW-DF2, 0.50 (55%) in r²SCAN+rVV10, 0.35 (39%) in optB88-vdW and 0.16 (18%) in RPBE. On average rev-vdW-DF2 put the 7 from the gas 0.56 eV (77%) too low, the 5 splittings on the surface 0.29 eV (31%) too low and the 3 recombinations 0.28 eV (22%) too high. In rev-vdW-DF2, 29 differences between them of over 0.2 eV (0.87 on average) were 58% off, and 86% had the right sign. So rev-vdW-DF2 missed our pass mark (0.2 eV and 25%, with differences under 50% off and 85% right in sign). RPBE met it. Trends between faces are barely tested. No measured case had a halogen, a precursor or a large ligand, or was on Mo or a silicide.", "A random 162 steps were searched again on PET-MAD alone, about three times as hard and from another seed. In rev-vdW-DF2 its top was over 0.1 eV lower (about 14% of a typical barrier) in 24, and that much higher in 11. Only 10 of the lower ones were converged saddles that lead to the products, and those were at most 0.5 eV lower.", "As a test of the program alone, VASP made r²SCAN+rVV10 single points on the same structures for 1099 steps of smaller fragments without spin. Its barriers differed from our DFT code's by a mean 0.004 eV (0.6% of their mean size), and by at most 0.03."], "outcome": "On the lowest proposed path DFT couldn't converge this step's saddle, so the barrier is only an estimate, which may be too high or too low. The top is no stationary point: DFT relaxed it with its reacting coordinates held where PET-MAD's path was highest, and with springs on any other bond within the adsorbate that was about to part. ", "reaction_energy_eV": {"rev-vdW-DF2": -0.55, "r²SCAN+rVV10": -0.45, "optB88-vdW": -0.41, "RPBE": -0.48, "range": "0.14 eV, 30% of their mean size (0.14 eV without RPBE)", "signs": "agree"}, "in_rev-vdW-DF2": {"apart": {"CHOH*": "C to 2 Mo; O to 1 Mo", "COH*": "C to 4 Mo; O to 1 Mo", "H*": "H to 4 Mo"}, "at_the_top": {"bonds_to_the_slab_Å": {"C1–Mo(s)": [2.22, 2.23, 2.24, 2.35], "H2–Mo(s)": [1.83]}, "own_bonds_Å": {"C1–H2": 1.37, "C1–O3": 1.47, "O3–H4": 0.98}, "bader_charge_e": -0.93, "bader_charges_e": {"C1": -0.34, "H2": -0.12, "O3": -1.01, "H4": 0.54}, "work_function_eV": {"clean": 4.15, "with_it": 4.01}, "d_band_centre_of_the_bonded_atoms_when_clean_eV": -0.3, "largest_move_of_a_slab_atom_Å": 0.15, "wavenumbers_cm-1": "352i 141 170 364 412 483 654 718 806 1124 1664 3502"}}, "doubts": ["Some of these results are doubtful; see the notes after them."], "notes_on_the_results": {"doubts": ["CHOH* had the program's warning on its electronic state: density in vacuum."]}, "run_times": ["a search for a fragment's poses with the learned potential PET-MAD (112 atoms): 389 s on 16 vCPUs (Intel Xeon).", "a search for a step's saddles with the learned potential PET-MAD (112 atoms): 1,827 s on 16 vCPUs (AMD EPYC).", "rev-vdW-DF2 search for a saddle and its ends in our DFT code, with the learned potential PET-MAD choosing the steps, 2 runs (112 atoms): 918 to 1,893 s each on 16 vCPUs (AMD EPYC).", "rev-vdW-DF2 relaxation of a slab in our DFT code (108 atoms): 56 s on 16 vCPUs (AMD EPYC).", "rev-vdW-DF2 single point on a slab in our DFT code, with a search for lower electronic states, 3 runs (108 to 112 atoms): 35 to 1,635 s each on 16 vCPUs (AMD EPYC, Intel Xeon).", "r²SCAN+rVV10 single point on a slab in our DFT code, with a search for lower electronic states, 2 runs (108 to 112 atoms): 317 to 332 s each on 16 vCPUs (Intel Xeon).", "optB88-vdW single point on a slab in our DFT code, with a search for lower electronic states, 2 runs (108 to 112 atoms): 57 to 247 s each on 16 vCPUs (AMD EPYC, Intel Xeon).", "RPBE single point on a slab in our DFT code, with a search for lower electronic states, 2 runs (108 to 112 atoms): 91 to 180 s each on 16 vCPUs (AMD EPYC, Intel Xeon).", "searches for saddles and their ends with a learned potential, and not DFT (112 atoms): 28 s on one shared H100.", "rev-vdW-DF2 force constants of an adsorbate by finite differences in our DFT code (112 atoms): 432 s on 16 vCPUs (AMD EPYC)."]}